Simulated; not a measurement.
{"formula": "Fe2Pt8Al", "space_group": "C2/m", "property": "magnetocrystalline anisotropy and orbital moments", "method": {"name": "r²SCAN with spin–orbit coupling, in the projected form, by second variation, summed by tetrahedra", "program": "dft", "known_error": "On 20 ferromagnetic metals in our tests, given their measured structures and orders, it had the measured easy direction for 16 and the anisotropy constant within a factor of two for 10, but another order can reverse its sign. r²SCAN has no unique form for spins that can tilt. On 60 random magnets with small cells, in the DFT code but with smearing, older PAW data and coarser k-meshes, the spin–orbit part in its multicollinear form, which we trust less, differed from the projected form's by a median of 21%, and had the other sign for 6. In the projected form, second variation came within 10% of self-consistent runs for 56 of the 58 of those that had both."}, "notes": ["The anisotropy field is 2K/M, the magnetic hardness is √(K/μ₀M²), and the bound on the energy product is for a coercivity as large as that field.", "With so heavy an element, second variation can be a third off a self-consistent result.", "The anisotropy is for 0 K, and includes the dipolar energy. We haven't tested the orbital moments against measurements.", "An element's sites are numbered as they come in the structure.", "The remaining notes are on the crystal's structure and ground state.", "r²SCAN puts the magnetic metals Cr, Fe and Co too low in energy beside many of their compounds, so one that has been made can seem unstable, most of all where that element is among its competing phases.", "r²SCAN can give a metal moments that are too large, or that the real one lacks, and can choose the wrong order."], "values": {"anisotropy_constant_MJ_per_m3": 2.58, "anisotropy_energy_meV_per_magnetic_atom": 1.3, "easy_axis": "b", "hard_axis": "[1 0 −0.39]", "direction_is_clear_of_the_k_point_error": true, "anisotropy_field_T": 11, "magnetic_hardness_parameter": 2.96, "bound_on_the_energy_product_kJ_per_m3": 74, "spin_magnetisation_T": 0.61, "orbital_moments_μB": {"spins along b": {"Fe": 0.062, "Pt1": 0.059, "Pt2": 0.049, "Pt3": 0.047, "Pt4": 0.038, "Al": -0.002}, "spins along [0.19 0 1]": {"Fe": 0.072, "Pt1": 0.066, "Pt2": 0.045, "Pt3": 0.035, "Pt4": 0.038, "Al": -0.001}}}, "structure": {"cell": {"a": 13.828, "b": 3.953, "c": 6.155, "beta": 105.93}, "sites": [["Fe", "4i", 0.2756, 0, 0.3535], ["Pt", "4i", 0.0979, 0, 0.4548], ["Pt", "4i", 0.1795, 0, 0.9207], ["Pt", "4i", 0.3569, 0, 0.8017], ["Pt", "4i", 0.4541, 0, 0.2707], ["Al", "2a", 0, 0, 0]], "relaxed_in": "r²SCAN", "starting_structure": "a calculated one from the Alexandria database"}, "ground_state": {"method": "r²SCAN", "program": "dft", "energy_above_hull_meV_per_atom": 69, "magnetic_order": "ferromagnetic"}, "notes_on_the_results": {"notes": ["Spin–orbit coupling is added to the collinear state by second variation. In r²SCAN the spin moments within atomic spheres are Fe 3.43, Pt1 0.28, Pt2 0.24, Pt3 0.26, Pt4 0.17 μB.", "The easiest direction is b. Spins along [0.19 0 1] cost 1.30 meV per magnetic atom more, and along [1 0 −0.39], the hardest, 2.01. The barrier between the first two is K = 2.58 MJ/m³, to within about 0.10 from the k-points and how they are summed.", "In meV per magnetic atom, the energy along [0.19 0 1] less that along b is made of +1.38 from spin–orbit coupling in second variation with smearing, −0.10 from removing the smearing and +0.03 from the dipolar fields between the atoms (without a sample's shape). Half the change in each element's spin–orbit energy is Fe +0.08, Pt +0.95, Al +0.00. That splits what two elements cause together equally between them, and would add up to the first part if second order were exact.", "Orbital moments are means over a site's atoms, projected on orthogonalised (Löwdin) atomic orbitals, in second variation, and positive where parallel to the atom's spin.", "The dipolar part is summed over the spin density of the run without spin–orbit coupling. It leaves out each atom's field on itself, taking an atom to be all the points that lie nearest to it.", "In its projected form, r²SCAN sees the spin density only along the direction that is being tested, so a tilt of the spins away from that direction has no exchange field.", "The finest k-mesh has 7,290 points. The directions' energies are summed on it by tetrahedra, which have no smearing but converge more slowly with the k-mesh. The density, the spin and orbital moments and the elements' shares have a Gaussian smearing of 0.1 eV. The PAW data and the cutoff, of 627 eV, are the defaults of the DFT code."]}, "run_times": {"this_property": ["r²SCAN single point (11 atoms, 270 k-points, spin-polarised): 35 s on 8 vCPUs (Intel Xeon).", "NumPy and SciPy, dipolar sum over the spin density: 4 s on 8 vCPUs (Intel Xeon).", "r²SCAN single point with force-theorem magnetic anisotropy, continued from the converged state, 2 runs (11 atoms, 270 k-points, spin-polarised): 6.9 min (2,160-point k-mesh for the non-self-consistent bands) and 18 min (7,290-point k-mesh for the non-self-consistent bands) on 8 vCPUs (Intel Xeon).", "Together these used 3.4 vCPU-hours."]}}